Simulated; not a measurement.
{"formula": "WBr3Cl", "space_group": "P-1", "property": "orbital make-up of the electronic states", "method": {"name": "r²SCAN+U+rVV10 (U = 3 eV on W), with Löwdin's projections of the states", "program": "our DFT code", "known_error": "In our tests on eleven compounds of Cr to Ni, VASP's U, which acts on other orbitals than our DFT code's, gave the d states 1 to 9 points more of the valence edge, in one made the lowest empty state another band's, and moved the d states' centre up by up to 0.4 eV and the anion's p down by up to 0.6 in the five where those were compared, while another choice of orbitals often changes a share by 10 to 60% of itself."}, "notes": ["Our DFT code projects the states on free atoms' orbitals, made orthogonal by Löwdin's method, and our own script averages over energy, so counts and shares are approximate.", "A shell's centre is the mean energy of the middle 80% of its filled states, over all its element's atoms, and its marks are the means around their 10% and 90% points. Its count includes its share of the bonds, so a formally empty shell has one too.", "Energies are from the valence-band top, and states are counted down to −17 eV. A shell may have gaps between its marks, so its centre is a mean and needn't be a level. Weight in a distant band can pull a mark far out, and the centre too.", "The U lowers the filled states of the shell that it acts on and raises the empty ones, so these figures depend on its size.", "The shares of the highest filled and the lowest empty state are means over any states that are degenerate with them. Those within 0.3 eV can differ, since a flatter band nearby can outweigh that state.", "The rest of the states lies in shells that aren't named, such as most elements' outer s, or in no orbital, as between the atoms. Most metals' empty p shells aren't projected on, so their neighbours' counts and shares take in part of that weight.", "These states are calculated without spin–orbit coupling, which would split Br 4p and W 5d.", "The remaining notes are on the crystal's structure and ground state.", "The magnetic orders were compared without spin–orbit coupling, which is strong on W, and can change which is lowest.", "r²SCAN+U+rVV10 can choose the wrong magnetic order, or give one to a crystal that really has none.", "With a U, an order of the d orbitals can distort a crystal far more than it really does."], "caution": "The crystal's structure or ground state is in some doubt; see the notes after the results.", "values": {"filled_shells": {"W 5d": {"electrons_per_atom": 4.3, "centre_eV": -3.72, "lower_mark_eV": null, "upper_mark_eV": -1.2}, "Br 4p": {"electrons_per_atom": 5.3, "centre_eV": -2.48, "lower_mark_eV": -4.6, "upper_mark_eV": -0.9}, "Cl 3p": {"electrons_per_atom": 5.3, "centre_eV": -4.09, "lower_mark_eV": -5.8, "upper_mark_eV": -1.8}}, "shares_within_0.3_eV_of_the_valence_band_top_percent": {"Br 4p": 68, "W 5d": 28, "Cl 3p": 3, "the rest": 1}, "shares_within_0.3_eV_of_the_conduction_band_bottom_percent": {"W 5d": 61, "Br 4p": 33, "Cl 3p": 4, "the rest": 2}, "shares_of_the_highest_filled_state_percent": {"Br 4p": 68, "W 5d": 28, "Cl 3p": 4, "the rest": 1}, "shares_of_the_lowest_empty_state_percent": {"W 5d": 63, "Br 4p": 30, "Cl 3p": 5, "the rest": 2}}, "structure": {"cell": {"a": 7, "b": 7.121, "c": 7.302, "alpha": 103.99, "beta": 106.43, "gamma": 116.48}, "sites": [["W", "2i", 0.2493, 0.249, 0.0001], ["Br", "2i", 0.0347, 0.775, 0.3112], ["Br", "2i", 0.4619, 0.7233, 0.6895], ["Br", "2i", 0.4668, 0.7008, 0.1728], ["Cl", "2i", 0.0275, 0.8171, 0.8437]], "relaxed_in": "r²SCAN+U+rVV10 (U = 3 eV on W)", "starting_structure": "a calculated one, made by putting other elements into a structure from the Materials Project or the Crystallography Open Database and relaxing it with the learned potential PET-OMat"}, "ground_state": {"method": "r²SCAN+U+rVV10", "program": "our DFT code", "energy_above_hull_meV_per_atom": 35, "magnetic_order": "antiferromagnetic"}, "notes_on_the_results": {"notes": ["Part of W 5d lies far down, among the s bands, which pull its lower mark down to −8.1 eV, so that isn't given as a value.", "The remaining notes are on the crystal's structure and ground state.", "The crystal's relaxation began in space group C2/m with 10 atoms in the primitive cell, and didn't keep that symmetry.", "The electrons with a U may settle in several states, and this is the lowest that a search found in this cell.", "A U works against bonds between atoms of Mo or W, and favours moments in their place. In this crystal, atoms of Mo or W have moments, and their polyhedra share edges or faces. Not all such neighbours really bond. But if these do, their moments, their couplings and the gap may be false, and a form with shorter bonds may be more stable.", "The gap in r²SCAN+U+rVV10 may be too narrow, but a U on Mo or W can also open a gap in a crystal that is really a metal."]}, "run_times": {"this_property": ["Our DFT code, r²SCAN+U+rVV10 single point with density of states (20 atoms, 60 k-points, 320-point k-mesh for the density of states, spin-polarised): 3.9 min on 16 vCPUs (Intel Xeon)."]}}